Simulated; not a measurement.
{"formula": "Ca4Ir2Zn3", "space_group": "C2/m", "property": "Mössbauer parameters", "of": {"nucleus": "193Ir"}, "method": {"name": "r²SCAN", "program": "dft", "known_error": "These runs use's own PAW data, which differ from the ground state's."}, "notes": ["Spin–orbit coupling is left out, which can move the gradients at and beside Ir. In our tests it moved some heavy elements' by next to nothing, and Bi's in Bi₂Se₃ by over half."], "structure": {"cell": {"a": 15.587, "b": 4.061, "c": 7.002, "beta": 108.92}, "sites": [["Ca", "4i", 0.2288, 0, 0.1786], ["Ca", "4i", 0.4258, 0, 0.6354], ["Ir", "4i", 0.4054, 0, 0.0546], ["Zn", "2a", 0, 0, 0], ["Zn", "4i", 0.0978, 0, 0.7358]], "relaxed_in": "r²SCAN", "starting_structure": "a calculated one from the Alexandria database"}, "values": {"sites": {"Ir": {"isomer_shift_mm_per_s": 1.0, "quadrupole_splitting_mm_per_s": 3.19, "Vzz_1e21_V_per_m2": 19.5, "asymmetry": 0.61, "Vzz_axis": "towards a neighbouring Ca"}}}, "ground_state": {"method": "r²SCAN", "program": "dft", "energy_above_hull_meV_per_atom": 50, "magnetic_order": "none"}, "notes_on_the_results": {"notes": ["The parameters are for atoms at rest. Velocities are for the γ ray of 73 keV. The splitting has the sign of eQVzz, for the ground level's tabulated quadrupole moment Q of +751 mb (Stone, IAEA, INDC(NDS)-0833, 2021).", "By Löwdin's projections in the DFT code, Ir's d orbitals hold 8.51 electrons, and dxy + dx²−y² − (dxz + dyz)/2 − dz² is −0.04, with z along the axis of Vzz. These counts move charge from anions to cations, so they compare only between sites with like neighbours, and to about 0.03 electron. A positive imbalance makes Vzz more positive, but uneven p orbitals, which aren't counted, often outweigh it.", "The isomer shift is against Ir metal, from the density at the nucleus by a straight line that is fitted to the measured shifts of 7 sites. So few sites make the known error itself unsure, and five of them are complex ions, which we calculated in salts of our own choice."]}, "run_times": {"this_property": ["r²SCAN single point with electric field gradients (9 atoms, 1,920 k-points): 3.0 min on 16 vCPUs (Intel Xeon).", "r²SCAN single point with electric field gradients on a coarser k-mesh as a check (9 atoms, 972 k-points): 62 s on 4 vCPUs (Intel Xeon).", "r²SCAN single point (9 atoms, 432 k-points): 15 s on 16 vCPUs (AMD EPYC).", "Together these used 56 vCPU-minutes."]}}